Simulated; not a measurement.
{"formula": "Ba2RuOsO6", "space_group": "R-3m", "property": "band gap", "method": {"name": "HSE06, without phonons or spin–orbit coupling", "program": "dft", "known_error": "In our one test on a magnet of a 4d or 5d metal HSE06's gap was about 2 eV wider than the measured one, and in 44 magnetic insulators of 3d metals it missed by 0.7 eV on average."}, "notes": ["Whether the gap is direct is judged in the zone of the magnetic cell, which is twice as large as the crystal's primitive cell and folds its bands.", "HSE06 with spin–orbit coupling isn't set up here for magnets.", "Spin–orbit coupling, which is left out, may change this gap.", "The remaining notes are on the crystal's structure and ground state.", "Without a U, r²SCAN can turn an insulating oxide or halide with moments into a metal.", "The magnetic orders were compared without spin–orbit coupling, which is strong on Os, and can change which is lowest.", "r²SCAN can give a metal moments that are too large, or that the real one lacks, and can choose the wrong order."], "caution": "Some of these results are doubtful; see the notes after them.", "structure": {"cell": {"a": 5.769, "c": 28.476}, "sites": [["Ba", "6c", 0, 0, 0.1255], ["Ba", "6c", 0, 0, 0.2879], ["Ru", "6c", 0, 0, 0.4114], ["Os", "3a", 0, 0, 0], ["Os", "3b", 0, 0, 0.5], ["O", "18h", 0.1568, 0.8432, 0.4575], ["O", "18h", 0.16, 0.84, 0.0393]], "relaxed_in": "r²SCAN", "starting_structure": "a calculated one from the Alexandria database"}, "values": {"band_gap_eV": 1.01, "gap_type": "indirect", "least_direct_gap_eV": 1.08, "band_gap_with_spin_orbit_eV": null}, "ground_state": {"method": "r²SCAN", "program": "dft", "energy_above_hull_meV_per_atom": 7, "band_gap_eV": 0.0, "band_gap_with_spin_orbit_eV": 0.0, "magnetic_order": "antiferromagnetic"}, "notes_on_the_results": {"notes": ["HSE06's state is the lower of two that were found with the d or f orbitals filled differently, by 17 meV per atom.", "HSE06 can hold up moments and open a false gap in a compound of a 4d or 5d metal that is really a metal, as many ruthenates and molybdates are.", "The structure was relaxed as a metal's, since r²SCAN leaves it no gap.", "The remaining notes are on the crystal's structure and ground state.", "The Os ions lie on a symmetry axis and, by a rough count from the net moment, may have their d level partly filled. Uniform strains that split it led to no clearly lower state, but no run started from a Jahn–Teller distortion that alternates from ion to ion. So r²SCAN could have missed a gap that needs such a distortion, or an order of the orbitals or charges.", "Spin–orbit coupling takes the ground state's density of states at the Fermi level from 0.25 to 0.31 per eV per atom."]}, "run_times": {"this_property": ["HSE06 single point with band energies, with its SCF unconverged (40 atoms, 25 k-points, bands at 5 k-points, spin-polarised): 6.4 min on 32 vCPUs (Intel Xeon).", "HSE06 single point with band energies (40 atoms, 25 k-points, bands at 5 k-points, spin-polarised): 36 min on 32 vCPUs (Intel Xeon).", "PBEsol+U single point, 8 runs (40 atoms, 16 k-points, spin-polarised): 20 s to 1.9 min each on 4 vCPUs (Intel Xeon), summing to 9.1 min.", "PBEsol+U search for the lowest filling of the orbitals (40 atoms, 16 k-points, spin-polarised, light settings): 3.8 min on 16 vCPUs (Intel Xeon).", "HSE06 single point with band energies (40 atoms, 25 k-points, bands at 6 k-points, spin-polarised): 3.2 min on 32 vCPUs (Intel Xeon).", "Together these used 26 vCPU-hours."]}}